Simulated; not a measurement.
{"series": "A free film of ZrO2 with faces that come from the fluorite cube's {100}, 6 layers of cations thick, at its crystal's own lattice, with 1 × (O added as a peroxide) on each face of the cell", "what_changes": "the phase and its face", "about": "These values are gathered from the members' own records, and the series may have further members that aren't given here. A pair of members is compared in the methods that have both. The methods disagree on it if two put it in opposite orders, each by more than any stated margin, and it's otherwise too close to tell if one is within that margin. Signs are counted likewise. A percentage is null where the mean size is within the margin. Agreement between methods doesn't show that they're right.", "quantities": [{"quantity": "the mean surface energy of its two faces, against free O2 at 0 K, in J/m²", "methods_and_checks": ["Single points, in VASP unless another code is named, on r²SCAN+rVV10 structures that the learned potential PET-MAD searched, at 0 K with static nuclei. One-shot HSE06 is HSE06's energy and levels on r²SCAN+rVV10's orbitals, without self-consistency. It hasn't been checked against measurements. A search with twice the effort, from another seed, found a lower form, by over 0.02 J/m², in 3 of 34 films with an ending or moved ions that keep their phase. The largest gain was 0.09 J/m², or 8% of their mean surface energy. The records give the forms so found, but a film with no such start may have missed as much."], "members": [{"member": "antipolar orthorhombic (Pbca), (100)", "note": "The bare film that its change counts from is only metastable, 0.33 J/m² over one that has left the phase, in r²SCAN+rVV10.", "r²SCAN+rVV10": 2.147, "r²SCAN": 1.941, "PBEsol": 1.802, "LDA": 1.945, "one-shot HSE06": 1.921, "HSE06": 1.912}, {"member": "monoclinic (P2₁/c), (001)", "r²SCAN+rVV10": 1.813, "r²SCAN": 1.637, "PBEsol": 1.512, "LDA": 1.624, "one-shot HSE06": 1.632, "HSE06": 1.624}, {"member": "monoclinic (P2₁/c), (010)", "r²SCAN+rVV10": 1.494, "r²SCAN": 1.349, "PBEsol": 1.191, "LDA": 1.26, "one-shot HSE06": 1.348, "HSE06": 1.341}, {"member": "monoclinic (P2₁/c), (100)", "r²SCAN+rVV10": 2.146, "r²SCAN": 1.989, "PBEsol": 1.751, "LDA": 1.799, "one-shot HSE06": 1.974, "HSE06": 1.963}, {"member": "polar orthorhombic (Pca2₁), (001)", "note": "It has left its phase, as it was cut, and its middle fits the monoclinic (P2₁/c) crystal."}, {"member": "polar orthorhombic (Pca2₁), (010)", "note": "The bare film that its change counts from is only metastable, 0.37 J/m² over one that has left the phase, in r²SCAN+rVV10.", "r²SCAN+rVV10": 2.114, "r²SCAN": 1.918, "PBEsol": 1.778, "LDA": 1.916, "one-shot HSE06": 1.906, "HSE06": 1.898}, {"member": "polar orthorhombic (Pca2₁), (100)", "note": "A film that we count as having left this phase is 0.03 J/m² lower in r²SCAN+rVV10. The bare film that its change counts from is only metastable, 0.03 J/m² over one that has left the phase, in r²SCAN+rVV10.", "r²SCAN+rVV10": 1.728, "r²SCAN": 1.544, "PBEsol": 1.396, "LDA": 1.478, "one-shot HSE06": 1.518, "HSE06": 1.51}, {"member": "tetragonal (P4₂/nmc), (001)", "note": "The bare film that its change counts from is only metastable, 0.03 J/m² over one that has left the phase, in r²SCAN+rVV10.", "r²SCAN+rVV10": 1.6, "r²SCAN": 1.418, "PBEsol": 1.28, "LDA": 1.38, "one-shot HSE06": 1.407, "HSE06": 1.401}, {"member": "tetragonal (P4₂/nmc), (110)", "note": "A film that we count as having left this phase is 0.42 J/m² lower in r²SCAN+rVV10. Any faces with which it leaves its phase are passed over, so its faces needn't be those that it has at other thicknesses. The bare film that its change counts from is only metastable, 0.54 J/m² over one that has left the phase, in r²SCAN+rVV10.", "r²SCAN+rVV10": 1.99, "r²SCAN": 1.803, "PBEsol": 1.66, "LDA": 1.791, "one-shot HSE06": 1.809, "HSE06": 1.801}], "agreement": {"margin": 0.02, "all methods": {"on_each_member's_sign": {"agree": 8, "disagree": 0}, "on_each_pair's_order": {"agree": 24, "disagree": 2, "too_close_to_tell": 2}}, "r²SCAN against r²SCAN+rVV10": {"on_each_member's_sign": {"agree": 8, "disagree": 0}, "on_each_pair's_order": {"agree": 27, "disagree": 0, "too_close_to_tell": 1}, "mean_difference": -0.179, "mean_absolute_difference_as_percent_of_the_mean_size": 9.5, "mean_absolute_difference_in_changes_between_members_as_percent_of_their_mean_size": 7.6}, "PBEsol against r²SCAN+rVV10": {"on_each_member's_sign": {"agree": 8, "disagree": 0}, "on_each_pair's_order": {"agree": 26, "disagree": 1, "too_close_to_tell": 1}, "mean_difference": -0.333, "mean_absolute_difference_as_percent_of_the_mean_size": 17.7, "mean_absolute_difference_in_changes_between_members_as_percent_of_their_mean_size": 10.6}, "LDA against r²SCAN+rVV10": {"on_each_member's_sign": {"agree": 8, "disagree": 0}, "on_each_pair's_order": {"agree": 25, "disagree": 1, "too_close_to_tell": 2}, "mean_difference": -0.23, "mean_absolute_difference_as_percent_of_the_mean_size": 12.2, "mean_absolute_difference_in_changes_between_members_as_percent_of_their_mean_size": 17.2}, "one-shot HSE06 against r²SCAN+rVV10": {"on_each_member's_sign": {"agree": 8, "disagree": 0}, "on_each_pair's_order": {"agree": 26, "disagree": 0, "too_close_to_tell": 2}, "mean_difference": -0.19, "mean_absolute_difference_as_percent_of_the_mean_size": 10.1, "mean_absolute_difference_in_changes_between_members_as_percent_of_their_mean_size": 9.8}, "HSE06 against r²SCAN+rVV10": {"on_each_member's_sign": {"agree": 8, "disagree": 0}, "on_each_pair's_order": {"agree": 26, "disagree": 0, "too_close_to_tell": 2}, "mean_difference": -0.198, "mean_absolute_difference_as_percent_of_the_mean_size": 10.5, "mean_absolute_difference_in_changes_between_members_as_percent_of_their_mean_size": 9.7}}}, {"quantity": "the film's energy over the compound's usual crystal, against free O2 at 0 K, in meV per cation", "methods_and_checks": ["Single points, in VASP unless another code is named, on r²SCAN+rVV10 structures that the learned potential PET-MAD searched, at 0 K with static nuclei. One-shot HSE06 is HSE06's energy and levels on r²SCAN+rVV10's orbitals, without self-consistency. It hasn't been checked against measurements. A search with twice the effort, from another seed, found a lower form, by over 0.02 J/m², in 3 of 34 films with an ending or moved ions that keep their phase. The largest gain was 0.09 J/m², or 8% of their mean surface energy. The records give the forms so found, but a film with no such start may have missed as much."], "members": [{"member": "antipolar orthorhombic (Pbca), (100)", "note": "The bare film that its change counts from is only metastable, 0.33 J/m² over one that has left the phase, in r²SCAN+rVV10.", "r²SCAN+rVV10": 618.7, "r²SCAN": 580.2, "PBEsol": 542.8, "LDA": 567.8, "one-shot HSE06": 589.2, "HSE06": 587.5}, {"member": "monoclinic (P2₁/c), (001)", "r²SCAN+rVV10": 506.5, "r²SCAN": 457.3, "PBEsol": 422.3, "LDA": 453.6, "one-shot HSE06": 455.7, "HSE06": 453.6}, {"member": "monoclinic (P2₁/c), (010)", "r²SCAN+rVV10": 416.4, "r²SCAN": 376.1, "PBEsol": 332.1, "LDA": 351.2, "one-shot HSE06": 375.7, "HSE06": 373.8}, {"member": "monoclinic (P2₁/c), (100)", "r²SCAN+rVV10": 618.3, "r²SCAN": 573.1, "PBEsol": 504.3, "LDA": 518.4, "one-shot HSE06": 568.7, "HSE06": 565.5}, {"member": "polar orthorhombic (Pca2₁), (001)", "note": "It has left its phase, as it was cut, and its middle fits the monoclinic (P2₁/c) crystal.", "r²SCAN+rVV10": 513.9, "r²SCAN": 466.2, "PBEsol": 427.5, "LDA": 454.7, "one-shot HSE06": 464.0, "HSE06": 461.8}, {"member": "polar orthorhombic (Pca2₁), (010)", "note": "The bare film that its change counts from is only metastable, 0.37 J/m² over one that has left the phase, in r²SCAN+rVV10.", "r²SCAN+rVV10": 624.4, "r²SCAN": 584.8, "PBEsol": 548.3, "LDA": 574.4, "one-shot HSE06": 594.0, "HSE06": 592.1}, {"member": "polar orthorhombic (Pca2₁), (100)", "note": "A film that we count as having left this phase is 0.03 J/m² lower in r²SCAN+rVV10. The bare film that its change counts from is only metastable, 0.03 J/m² over one that has left the phase, in r²SCAN+rVV10.", "r²SCAN+rVV10": 497.5, "r²SCAN": 463.5, "PBEsol": 426.2, "LDA": 435.8, "one-shot HSE06": 468.7, "HSE06": 467.0}, {"member": "tetragonal (P4₂/nmc), (001)", "note": "The bare film that its change counts from is only metastable, 0.03 J/m² over one that has left the phase, in r²SCAN+rVV10.", "r²SCAN+rVV10": 491.1, "r²SCAN": 461.0, "PBEsol": 422.7, "LDA": 425.8, "one-shot HSE06": 474.9, "HSE06": 472.0}, {"member": "tetragonal (P4₂/nmc), (110)", "note": "A film that we count as having left this phase is 0.42 J/m² lower in r²SCAN+rVV10. Any faces with which it leaves its phase are passed over, so its faces needn't be those that it has at other thicknesses. The bare film that its change counts from is only metastable, 0.54 J/m² over one that has left the phase, in r²SCAN+rVV10.", "r²SCAN+rVV10": 608.5, "r²SCAN": 575.9, "PBEsol": 535.4, "LDA": 547.6, "one-shot HSE06": 594.6, "HSE06": 591.0}], "agreement": {"margin": 3.0, "all methods": {"on_each_member's_sign": {"agree": 9, "disagree": 0}, "on_each_pair's_order": {"agree": 26, "disagree": 7, "too_close_to_tell": 3}}, "r²SCAN against r²SCAN+rVV10": {"on_each_member's_sign": {"agree": 9, "disagree": 0}, "on_each_pair's_order": {"agree": 30, "disagree": 2, "too_close_to_tell": 4}, "mean_difference": -39.7, "mean_absolute_difference_as_percent_of_the_mean_size": 7.3, "mean_absolute_difference_in_changes_between_members_as_percent_of_their_mean_size": 9.4}, "PBEsol against r²SCAN+rVV10": {"on_each_member's_sign": {"agree": 9, "disagree": 0}, "on_each_pair's_order": {"agree": 31, "disagree": 2, "too_close_to_tell": 3}, "mean_difference": -81.5, "mean_absolute_difference_as_percent_of_the_mean_size": 15.0, "mean_absolute_difference_in_changes_between_members_as_percent_of_their_mean_size": 16.6}, "LDA against r²SCAN+rVV10": {"on_each_member's_sign": {"agree": 9, "disagree": 0}, "on_each_pair's_order": {"agree": 33, "disagree": 1, "too_close_to_tell": 2}, "mean_difference": -62.9, "mean_absolute_difference_as_percent_of_the_mean_size": 11.6, "mean_absolute_difference_in_changes_between_members_as_percent_of_their_mean_size": 17.3}, "one-shot HSE06 against r²SCAN+rVV10": {"on_each_member's_sign": {"agree": 9, "disagree": 0}, "on_each_pair's_order": {"agree": 27, "disagree": 7, "too_close_to_tell": 2}, "mean_difference": -34.4, "mean_absolute_difference_as_percent_of_the_mean_size": 6.3, "mean_absolute_difference_in_changes_between_members_as_percent_of_their_mean_size": 19.3}, "HSE06 against r²SCAN+rVV10": {"on_each_member's_sign": {"agree": 9, "disagree": 0}, "on_each_pair's_order": {"agree": 27, "disagree": 7, "too_close_to_tell": 2}, "mean_difference": -36.8, "mean_absolute_difference_as_percent_of_the_mean_size": 6.8, "mean_absolute_difference_in_changes_between_members_as_percent_of_their_mean_size": 19.1}}}, {"quantity": "the film's gap, in eV", "methods_and_checks": ["Single points, in VASP unless another code is named, on r²SCAN+rVV10 structures that the learned potential PET-MAD searched, at 0 K with static nuclei. One-shot HSE06 is HSE06's energy and levels on r²SCAN+rVV10's orbitals, without self-consistency. The crystals' ionisation energies in HSE06, one-shot or self-consistent, against 9 from photoemission on oxides and GaN: 7% off on average (our mark is 10%), and 3 are too large in size; the changes between them are 71% off (mark 50%), and 24 of 27 go the right way. This missed our marks. A search with twice the effort, from another seed, found a lower form, by over 0.02 J/m², in 3 of 34 films with an ending or moved ions that keep their phase. The largest gain was 0.09 J/m², or 8% of their mean surface energy. The records give the forms so found, but a film with no such start may have missed as much. One-shot gaps are wider than self-consistent ones by 10% in TiO2, 32% in CeO2, and within 5% of them in our other compounds that had both."], "members": [{"member": "antipolar orthorhombic (Pbca), (100)", "note": "The bare film that its change counts from is only metastable, 0.33 J/m² over one that has left the phase, in r²SCAN+rVV10.", "r²SCAN+rVV10": 3.72, "one-shot HSE06": 5.09, "HSE06": 4.98}, {"member": "monoclinic (P2₁/c), (001)", "r²SCAN+rVV10": 3.8, "one-shot HSE06": 5.16, "HSE06": 5.06}, {"member": "monoclinic (P2₁/c), (010)", "r²SCAN+rVV10": 3.8, "one-shot HSE06": 5.16, "HSE06": 5.05}, {"member": "monoclinic (P2₁/c), (100)", "r²SCAN+rVV10": 3.63, "one-shot HSE06": 4.87, "HSE06": 4.76}, {"member": "polar orthorhombic (Pca2₁), (001)", "note": "It has left its phase, as it was cut, and its middle fits the monoclinic (P2₁/c) crystal.", "r²SCAN+rVV10": 3.77, "one-shot HSE06": 5.12, "HSE06": 5.01}, {"member": "polar orthorhombic (Pca2₁), (010)", "note": "The bare film that its change counts from is only metastable, 0.37 J/m² over one that has left the phase, in r²SCAN+rVV10.", "r²SCAN+rVV10": 3.76, "one-shot HSE06": 5.12, "HSE06": 5.0}, {"member": "polar orthorhombic (Pca2₁), (100)", "note": "A film that we count as having left this phase is 0.03 J/m² lower in r²SCAN+rVV10. The bare film that its change counts from is only metastable, 0.03 J/m² over one that has left the phase, in r²SCAN+rVV10.", "r²SCAN+rVV10": 4.04, "one-shot HSE06": 5.41, "HSE06": 5.3}, {"member": "tetragonal (P4₂/nmc), (001)", "note": "The bare film that its change counts from is only metastable, 0.03 J/m² over one that has left the phase, in r²SCAN+rVV10.", "r²SCAN+rVV10": 3.73, "one-shot HSE06": 5.12, "HSE06": 4.99}, {"member": "tetragonal (P4₂/nmc), (110)", "note": "A film that we count as having left this phase is 0.42 J/m² lower in r²SCAN+rVV10. Any faces with which it leaves its phase are passed over, so its faces needn't be those that it has at other thicknesses. The bare film that its change counts from is only metastable, 0.54 J/m² over one that has left the phase, in r²SCAN+rVV10.", "r²SCAN+rVV10": 3.75, "one-shot HSE06": 5.13, "HSE06": 5.0}], "agreement": {"margin": 0.05, "all methods": {"on_each_member's_sign": {"agree": 9, "disagree": 0}, "on_each_pair's_order": {"agree": 17, "disagree": 0, "too_close_to_tell": 19}}, "one-shot HSE06 against r²SCAN+rVV10": {"on_each_member's_sign": {"agree": 9, "disagree": 0}, "on_each_pair's_order": {"agree": 17, "disagree": 0, "too_close_to_tell": 19}, "mean_difference": 1.35, "mean_absolute_difference_as_percent_of_the_mean_size": 35.8, "mean_absolute_difference_in_changes_between_members_as_percent_of_their_mean_size": 35.3}, "HSE06 against r²SCAN+rVV10": {"on_each_member's_sign": {"agree": 9, "disagree": 0}, "on_each_pair's_order": {"agree": 19, "disagree": 0, "too_close_to_tell": 17}, "mean_difference": 1.24, "mean_absolute_difference_as_percent_of_the_mean_size": 32.8, "mean_absolute_difference_in_changes_between_members_as_percent_of_their_mean_size": 30.9}}}, {"quantity": "the crystal's ionisation energy through the film's faces, as their mean, in eV", "methods_and_checks": ["Single points, in VASP unless another code is named, on r²SCAN+rVV10 structures that the learned potential PET-MAD searched, at 0 K with static nuclei. One-shot HSE06 is HSE06's energy and levels on r²SCAN+rVV10's orbitals, without self-consistency. The crystals' ionisation energies in HSE06, one-shot or self-consistent, against 9 from photoemission on oxides and GaN: 7% off on average (our mark is 10%), and 3 are too large in size; the changes between them are 71% off (mark 50%), and 24 of 27 go the right way. This missed our marks. A search with twice the effort, from another seed, found a lower form, by over 0.02 J/m², in 3 of 34 films with an ending or moved ions that keep their phase. The largest gain was 0.09 J/m², or 8% of their mean surface energy. The records give the forms so found, but a film with no such start may have missed as much. One-shot gaps are wider than self-consistent ones by 10% in TiO2, 32% in CeO2, and within 5% of them in our other compounds that had both."], "members": [{"member": "antipolar orthorhombic (Pbca), (100)", "note": "The bare film that its change counts from is only metastable, 0.33 J/m² over one that has left the phase, in r²SCAN+rVV10.", "r²SCAN+rVV10": 7.81, "one-shot HSE06": 8.57, "HSE06": 8.58}, {"member": "monoclinic (P2₁/c), (001)", "r²SCAN+rVV10": 7.56, "one-shot HSE06": 8.29, "HSE06": 8.29}, {"member": "monoclinic (P2₁/c), (010)", "r²SCAN+rVV10": 8.1, "one-shot HSE06": 8.83, "HSE06": 8.85}, {"member": "monoclinic (P2₁/c), (100)", "r²SCAN+rVV10": 7.88, "one-shot HSE06": 8.62, "HSE06": 8.64}, {"member": "polar orthorhombic (Pca2₁), (001)", "note": "It has left its phase, as it was cut, and its middle fits the monoclinic (P2₁/c) crystal."}, {"member": "polar orthorhombic (Pca2₁), (010)", "note": "The bare film that its change counts from is only metastable, 0.37 J/m² over one that has left the phase, in r²SCAN+rVV10.", "r²SCAN+rVV10": 7.68, "one-shot HSE06": 8.43, "HSE06": 8.45}, {"member": "polar orthorhombic (Pca2₁), (100)", "note": "A film that we count as having left this phase is 0.03 J/m² lower in r²SCAN+rVV10. The bare film that its change counts from is only metastable, 0.03 J/m² over one that has left the phase, in r²SCAN+rVV10.", "r²SCAN+rVV10": 7.69, "one-shot HSE06": 8.43, "HSE06": 8.45}, {"member": "tetragonal (P4₂/nmc), (001)", "note": "The bare film that its change counts from is only metastable, 0.03 J/m² over one that has left the phase, in r²SCAN+rVV10.", "r²SCAN+rVV10": 8.19, "one-shot HSE06": 8.92, "HSE06": 8.95}, {"member": "tetragonal (P4₂/nmc), (110)", "note": "A film that we count as having left this phase is 0.42 J/m² lower in r²SCAN+rVV10. Any faces with which it leaves its phase are passed over, so its faces needn't be those that it has at other thicknesses. The bare film that its change counts from is only metastable, 0.54 J/m² over one that has left the phase, in r²SCAN+rVV10.", "r²SCAN+rVV10": 8.09, "one-shot HSE06": 8.81, "HSE06": 8.85}], "agreement": {"margin": 0.05, "all methods": {"on_each_member's_sign": {"agree": 8, "disagree": 0}, "on_each_pair's_order": {"agree": 25, "disagree": 0, "too_close_to_tell": 3}}, "one-shot HSE06 against r²SCAN+rVV10": {"on_each_member's_sign": {"agree": 8, "disagree": 0}, "on_each_pair's_order": {"agree": 25, "disagree": 0, "too_close_to_tell": 3}, "mean_difference": 0.738, "mean_absolute_difference_as_percent_of_the_mean_size": 9.4, "mean_absolute_difference_in_changes_between_members_as_percent_of_their_mean_size": 5.4}, "HSE06 against r²SCAN+rVV10": {"on_each_member's_sign": {"agree": 8, "disagree": 0}, "on_each_pair's_order": {"agree": 26, "disagree": 0, "too_close_to_tell": 2}, "mean_difference": 0.757, "mean_absolute_difference_as_percent_of_the_mean_size": 9.6, "mean_absolute_difference_in_changes_between_members_as_percent_of_their_mean_size": 4.9}}}, {"quantity": "the energy of the change from the bare film, against free O2 at 0 K, in eV for each (O added as a peroxide)", "methods_and_checks": ["Single points, in VASP unless another code is named, on r²SCAN+rVV10 structures that the learned potential PET-MAD searched, at 0 K with static nuclei. One-shot HSE06 is HSE06's energy and levels on r²SCAN+rVV10's orbitals, without self-consistency. It hasn't been checked against measurements. A search with twice the effort, from another seed, found a lower form, by over 0.02 J/m², in 3 of 34 films with an ending or moved ions that keep their phase. The largest gain was 0.09 J/m², or 8% of their mean surface energy. The records give the forms so found, but a film with no such start may have missed as much."], "members": [{"member": "antipolar orthorhombic (Pbca), (100)", "note": "The bare film that its change counts from is only metastable, 0.33 J/m² over one that has left the phase, in r²SCAN+rVV10.", "r²SCAN+rVV10": 0.049, "r²SCAN": 0.105, "PBEsol": 0.128, "LDA": -0.007, "one-shot HSE06": 0.277, "HSE06": 0.268}, {"member": "monoclinic (P2₁/c), (001)", "r²SCAN+rVV10": -0.02, "r²SCAN": 0.097, "PBEsol": -0.058, "LDA": -0.361, "one-shot HSE06": 0.261, "HSE06": 0.248}, {"member": "monoclinic (P2₁/c), (010)", "r²SCAN+rVV10": -0.181, "r²SCAN": -0.065, "PBEsol": -0.234, "LDA": -0.536, "one-shot HSE06": 0.088, "HSE06": 0.074}, {"member": "monoclinic (P2₁/c), (100)", "r²SCAN+rVV10": 0.337, "r²SCAN": 0.446, "PBEsol": 0.265, "LDA": -0.032, "one-shot HSE06": 0.601, "HSE06": 0.585}, {"member": "polar orthorhombic (Pca2₁), (010)", "note": "The bare film that its change counts from is only metastable, 0.37 J/m² over one that has left the phase, in r²SCAN+rVV10.", "r²SCAN+rVV10": 0.035, "r²SCAN": 0.092, "PBEsol": 0.116, "LDA": -0.023, "one-shot HSE06": 0.264, "HSE06": 0.256}, {"member": "polar orthorhombic (Pca2₁), (100)", "note": "A film that we count as having left this phase is 0.03 J/m² lower in r²SCAN+rVV10. The bare film that its change counts from is only metastable, 0.03 J/m² over one that has left the phase, in r²SCAN+rVV10.", "r²SCAN+rVV10": -0.061, "r²SCAN": 0.064, "PBEsol": -0.097, "LDA": -0.417, "one-shot HSE06": 0.234, "HSE06": 0.22}, {"member": "tetragonal (P4₂/nmc), (001)", "note": "The bare film that its change counts from is only metastable, 0.03 J/m² over one that has left the phase, in r²SCAN+rVV10.", "r²SCAN+rVV10": -0.078, "r²SCAN": 0.054, "PBEsol": -0.12, "LDA": -0.458, "one-shot HSE06": 0.222, "HSE06": 0.206}, {"member": "tetragonal (P4₂/nmc), (110)", "note": "A film that we count as having left this phase is 0.42 J/m² lower in r²SCAN+rVV10. Any faces with which it leaves its phase are passed over, so its faces needn't be those that it has at other thicknesses. The bare film that its change counts from is only metastable, 0.54 J/m² over one that has left the phase, in r²SCAN+rVV10.", "r²SCAN+rVV10": -0.243, "r²SCAN": -0.118, "PBEsol": -0.272, "LDA": -0.596, "one-shot HSE06": 0.041, "HSE06": 0.028}], "agreement": {"margin": 0.03, "all methods": {"on_each_member's_sign": {"agree": 0, "disagree": 6, "too_close_to_tell": 2}, "on_each_pair's_order": {"agree": 20, "disagree": 0, "too_close_to_tell": 8}}, "r²SCAN against r²SCAN+rVV10": {"on_each_member's_sign": {"agree": 5, "disagree": 2, "too_close_to_tell": 1}, "on_each_pair's_order": {"agree": 23, "disagree": 0, "too_close_to_tell": 5}, "mean_difference": 0.105, "mean_absolute_difference_as_percent_of_the_mean_size": 83.4, "mean_absolute_difference_in_changes_between_members_as_percent_of_their_mean_size": 16.5}, "PBEsol against r²SCAN+rVV10": {"on_each_member's_sign": {"agree": 7, "disagree": 0, "too_close_to_tell": 1}, "on_each_pair's_order": {"agree": 26, "disagree": 0, "too_close_to_tell": 2}, "mean_difference": -0.0138, "mean_absolute_difference_as_percent_of_the_mean_size": 42.8, "mean_absolute_difference_in_changes_between_members_as_percent_of_their_mean_size": 31.7}, "LDA against r²SCAN+rVV10": {"on_each_member's_sign": {"agree": 4, "disagree": 1, "too_close_to_tell": 3}, "on_each_pair's_order": {"agree": 24, "disagree": 0, "too_close_to_tell": 4}, "mean_difference": -0.283, "mean_absolute_difference_as_percent_of_the_mean_size": 225.9, "mean_absolute_difference_in_changes_between_members_as_percent_of_their_mean_size": 69.2}, "one-shot HSE06 against r²SCAN+rVV10": {"on_each_member's_sign": {"agree": 3, "disagree": 4, "too_close_to_tell": 1}, "on_each_pair's_order": {"agree": 22, "disagree": 0, "too_close_to_tell": 6}, "mean_difference": 0.269, "mean_absolute_difference_as_percent_of_the_mean_size": 214.1, "mean_absolute_difference_in_changes_between_members_as_percent_of_their_mean_size": 16.2}, "HSE06 against r²SCAN+rVV10": {"on_each_member's_sign": {"agree": 3, "disagree": 3, "too_close_to_tell": 2}, "on_each_pair's_order": {"agree": 23, "disagree": 0, "too_close_to_tell": 5}, "mean_difference": 0.256, "mean_absolute_difference_as_percent_of_the_mean_size": 203.9, "mean_absolute_difference_in_changes_between_members_as_percent_of_their_mean_size": 15.0}}}, {"quantity": "the mean surface stress, in N/m", "methods_and_checks": ["Single points, in VASP unless another code is named, on r²SCAN+rVV10 structures that the learned potential PET-MAD searched, at 0 K with static nuclei. One-shot HSE06 is HSE06's energy and levels on r²SCAN+rVV10's orbitals, without self-consistency. It hasn't been checked against measurements. A search with twice the effort, from another seed, found a lower form, by over 0.02 J/m², in 3 of 34 films with an ending or moved ions that keep their phase. The largest gain was 0.09 J/m², or 8% of their mean surface energy. The records give the forms so found, but a film with no such start may have missed as much."], "members": [{"member": "antipolar orthorhombic (Pbca), (100)", "note": "The bare film that its change counts from is only metastable, 0.33 J/m² over one that has left the phase, in r²SCAN+rVV10.", "r²SCAN+rVV10": 3.65}, {"member": "monoclinic (P2₁/c), (001)", "r²SCAN+rVV10": 3.79}, {"member": "monoclinic (P2₁/c), (010)", "r²SCAN+rVV10": 2.73}, {"member": "monoclinic (P2₁/c), (100)", "r²SCAN+rVV10": -0.27}, {"member": "polar orthorhombic (Pca2₁), (001)", "note": "It has left its phase, as it was cut, and its middle fits the monoclinic (P2₁/c) crystal."}, {"member": "polar orthorhombic (Pca2₁), (010)", "note": "The bare film that its change counts from is only metastable, 0.37 J/m² over one that has left the phase, in r²SCAN+rVV10.", "r²SCAN+rVV10": 3.81}, {"member": "polar orthorhombic (Pca2₁), (100)", "note": "A film that we count as having left this phase is 0.03 J/m² lower in r²SCAN+rVV10. The bare film that its change counts from is only metastable, 0.03 J/m² over one that has left the phase, in r²SCAN+rVV10.", "r²SCAN+rVV10": 0.73}, {"member": "tetragonal (P4₂/nmc), (001)", "note": "The bare film that its change counts from is only metastable, 0.03 J/m² over one that has left the phase, in r²SCAN+rVV10.", "r²SCAN+rVV10": 2.22}, {"member": "tetragonal (P4₂/nmc), (110)", "note": "A film that we count as having left this phase is 0.42 J/m² lower in r²SCAN+rVV10. Any faces with which it leaves its phase are passed over, so its faces needn't be those that it has at other thicknesses. The bare film that its change counts from is only metastable, 0.54 J/m² over one that has left the phase, in r²SCAN+rVV10.", "r²SCAN+rVV10": 4.87}]}, {"quantity": "the polar shift in the film's middle, as a percentage of the crystal's", "methods_and_checks": ["Single points, in VASP unless another code is named, on r²SCAN+rVV10 structures that the learned potential PET-MAD searched, at 0 K with static nuclei. One-shot HSE06 is HSE06's energy and levels on r²SCAN+rVV10's orbitals, without self-consistency. It hasn't been checked against measurements. A search with twice the effort, from another seed, found a lower form, by over 0.02 J/m², in 3 of 34 films with an ending or moved ions that keep their phase. The largest gain was 0.09 J/m², or 8% of their mean surface energy. The records give the forms so found, but a film with no such start may have missed as much."], "members": [{"member": "polar orthorhombic (Pca2₁), (001)", "note": "It has left its phase, as it was cut, and its middle fits the monoclinic (P2₁/c) crystal."}, {"member": "polar orthorhombic (Pca2₁), (010)", "note": "The bare film that its change counts from is only metastable, 0.37 J/m² over one that has left the phase, in r²SCAN+rVV10.", "r²SCAN+rVV10": 94.0}, {"member": "polar orthorhombic (Pca2₁), (100)", "note": "A film that we count as having left this phase is 0.03 J/m² lower in r²SCAN+rVV10. The bare film that its change counts from is only metastable, 0.03 J/m² over one that has left the phase, in r²SCAN+rVV10.", "r²SCAN+rVV10": 81.0}]}]}